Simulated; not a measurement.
{"formula": "Fr2TlYF6", "space_group": "Fm-3m", "property": "refractive index and optical absorption", "method": {"name": "r²SCAN by independent particles, moved to HSE06's gap, without excitons, local fields, phonons or spin–orbit coupling", "program": "dft", "known_error": "In our tests on 54 crystals with direct gaps over 1.2 eV, it missed the refractive index measured below the gap by 3% on average, while Abbe numbers were about a quarter too high, and absorption near the edge was often only half the measured."}, "notes": ["The onsets share the error of HSE06's gap. In our tests on ten halides of Tl or Pb, HSE06 without spin–orbit coupling missed the measured gap by 0.3 eV on average, either way.", "In our tests on five halides of Tl or Pb, HSE06's gap with the coupling was 0.4 to 1.0 eV narrower than the measured one.", "Coordinates of k are in the reciprocal axes of the conventional cell.", "The remaining notes are on the crystal's structure and ground state.", "Nearly all the compounds of Fr from which the hull is built are copies of like elements' compounds, so a missing competing phase is likelier than usual.", "The gap of a halide in r²SCAN is typically 25 to 35% too narrow, by our tests.", "With spin–orbit coupling a gap in r²SCAN is usually too narrow, so it needn't be nearer the real one than the gap without."], "caution": "Some of these results are doubtful; see the notes after them.", "values": {"refractive_index_at_long_wavelengths": 1.62, "electronic_permittivity": 2.61, "refractive_index_at_589_nm": 1.63, "abbe_number": 47, "onset_of_direct_absorption_at_1_per_μm_eV": 6.24, "onset_above_band_gap_eV": 0.3, "onset_of_direct_absorption_at_10_per_μm_eV": 6.25, "direct_absorption_at_589_nm_per_μm": 0, "efficiency_of_an_ideal_solar_cell_0.5_μm_thick_by_direct_absorption_percent": 0.0}, "structure": {"cell": {"a": 9.698}, "sites": [["Fr", "8c", 0.25, 0.25, 0.25], ["Tl", "4a", 0, 0, 0], ["Y", "4b", 0.5, 0.5, 0.5], ["F", "24e", 0.2765, 0, 0]], "relaxed_in": "r²SCAN", "starting_structure": "a guess, made by putting other elements into another crystal's structure, with its cell estimated from like compounds, by learned potentials and a fit to DFT's volumes"}, "ground_state": {"method": "r²SCAN", "program": "dft", "energy_above_hull_meV_per_atom": 0, "magnetic_order": "none"}, "notes_on_the_results": {"notes": ["Every transition is moved up by 0.66 eV, which makes the least direct gap 6.24 eV, as in HSE06. The band gap in HSE06 is 5.95 eV, and without phonons nothing is absorbed between the two.", "The transition across r²SCAN's least direct gap, at a point near k = (0.51, 0.04, 0.04), is allowed: its Kane energy 2|p|²/m is 2.37 eV, as a mean over polarisations.", "Up to 13 eV, the mean ε₂, smoothed by 0.1 eV, has 6 peaks, of which the lowest in energy and the most prominent are 2.1 at 6.4 eV, 2.9 at 6.9 eV, 3.5 at 10.5 eV and 2.9 at 12.5 eV.", "Spin–orbit coupling, which is left out, narrows the least direct gap by 0.26 eV, and may move the onsets by as much."]}, "run_times": {"this_property": ["HSE06 single point with band energies (10 atoms, 3×3×3 k-mesh, bands at 5 k-points): 10 s on 16 vCPUs (Intel Xeon).", "r²SCAN single point with independent-particle optics, 2 runs (10 atoms, 4×4×4 k-mesh): 12 s (1 k-point for the optics, 33 empty bands) and 70 s (52 empty bands, k·p interpolation between the k-points) on 4 vCPUs (Intel Xeon).", "Together these used 8.1 vCPU-minutes."]}}